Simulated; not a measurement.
{"formula": "Zn", "space_group": "P6_3/mmc", "property": "sound speeds, the Debye temperature, and rough estimates of the thermal conductivity", "method": {"name": "Christoffel's equation for sound, starting from the crystal as relaxed in optB86b-vdW", "program": "VASP 6.6.1", "run_in": "optB86b-vdW", "by_quantity": ["Debye temperature, longitudinal speed of sound, transverse speed of sound: optB86b-vdW, from the elastic constants"], "in_general": "The elastic constants, from strained cells in the ground state's own method, give the speeds and the Debye temperature. Cahill's model gives the conductivity of a glass, and Slack's formula a rough one for the crystal, with no scattering calculated and the anharmonicity guessed from Poisson's ratio. In our test on 51 measured crystals, with r²SCAN's elastic constants, Slack's was typically off by a factor of 2.6, either way. The ground state's own program gives the stresses. Our own scripts fit the elastic constants to them, and apply the published formulas."}, "values": {"longitudinal_sound_speed_of_a_polycrystal_in_km/s": 4.13, "shear_sound_speed_of_a_polycrystal_in_km/s": 2.35, "Debye_mean_of_the_sound_speeds_in_km/s": 2.5, "highest_sound_speed_in_any_direction_in_km/s": 5.08, "lowest_sound_speed_in_any_direction_in_km/s": 1.89, "acoustic_impedance_of_a_polycrystal_in_MRayl": 30.2, "Debye_temperature_from_the_elastic_constants_in_K": 304, "least_lattice_thermal_conductivity_at_300_K_by_Cahill's_model_in_W/(m_K)": 0.76, "lattice_thermal_conductivity_at_300_K_by_Slack's_formula_in_W/(m_K)": null}, "structure": {"cell": {"a": 2.609, "c": 5.026}, "sites": [["Zn", "2c", "1/3", "2/3", 0.25]], "relaxed_in": "optB86b-vdW", "starting_structure": "a measured one from the Crystallography Open Database"}, "notes_on_the_results": {"notes": ["Sound, from the elastic constants by VASP's optB86b-vdW: in a polycrystal 4.13 km/s lengthwise and 2.35 in shear, from a bulk modulus of 70.8 GPa, a shear modulus of 40.5 GPa and a density of 7.33 g/cm³. Its acoustic impedance is 30.2 MRayl.", "The three waves' speeds in km/s are 5.08, 3.05 and 2.09 along a; 2.88, 2.09 and 2.09 along c. Over all directions they range from 1.89 to 5.08.", "Debye temperature: 304 K, from a mean speed of 2.50 km/s, which is over the single crystal's directions and weights the slowest waves most.", "Cahill's model gives 0.76 W/(m K) at 300 K for the conductivity that its lattice would have as a glass, which is roughly the least that it could have.", "In optB86b-vdW it is a metal, whose electrons carry and scatter heat, so Slack's estimate is left out."]}, "run_times": {"this_calculation": ["The learned potential PET-OMat, finite-difference Hessian to precondition DFT's relaxation, 4 runs (2 atoms): 1 to 10 s each on 4 vCPUs (AMD EPYC), summing to 21 s.", "VASP, optB86b-vdW relaxation in a fixed cell for the elastic constants, 4 runs (2 atoms, 15,376 k-points): from 39 s (1 step) to 4.9 min (2 steps) on 16 vCPUs (Intel Xeon), summing to 11 min.", "Together these used 2.9 vCPU-hours."]}}